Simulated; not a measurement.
{"formula": "Sr2La6Cu7FeO20", "space_group": "Pm", "property": "magnetic ground state among collinear orders", "method": {"name": "r²SCAN+U (U = 2.5 eV on Fe)", "program": "dft", "known_error": "On oxides and halides with a U in our tests, it told rightly whether a magnet has a net moment or is an antiferromagnet in 158 of 184, missed measured ordered moments by 0.3 μB on average, and gave an order to 10 of 11 that really have none. Its competing phases and elements may have used any of our builds. Put on one zero, their energies agreed within 0.13 meV per atom in nine of ten, but about one magnetic run in fifty ended in another state."}, "notes": ["The moments are spins alone, and a site's is that within a sphere whose radius is about 0.4 of its atom's shortest bond.", "A label such as Cu1 counts that element's sites, in the structure's order."], "caution": "Some of these results are doubtful; see the notes after them.", "values": {"magnetic_order": "antiferromagnetic", "kind_of_order_is_decided_in_this_method": true, "net_moment_μB_per_formula_unit": 0.0, "site_moments_μB": {"Cu1": [0.46, -0.46], "Cu2": [0.46, -0.46], "Cu3": [0.4, -0.4], "Cu4": [0.44, -0.44], "Cu5": [0.43, -0.43], "Cu6": [0.72, -0.72], "Cu7": [0.41, -0.41], "Fe": [3.82, -3.82], "O10": [0.05, -0.05], "O12": [0.04, -0.04], "O13": [0.05, -0.05], "O15": [0.04, -0.04], "O16": [0.04, -0.04], "O18": [0.03, -0.03], "O19": [0.04, -0.04], "O20": [0.05, -0.05]}, "list_of_orders": [{"order": "the ground state's order (spins opposed in all of the Cu6–Cu6 pairs at 3.91 Å, all of the Fe–Fe pairs at 3.91 Å, none of the Cu6–Fe pairs at 7.55 Å and none at 7.59 Å)", "energy_meV_per_magnetic_atom": -174}, {"order": "spins opposed in all of the Cu6–Cu6 pairs at 3.91 Å, all of the Fe–Fe pairs at 3.91 Å, all of the Cu6–Fe pairs at 7.55 Å and half at 7.59 Å (0.3 to 0.6 μB on only 5/7 of the Cu)", "energy_meV_per_magnetic_atom": -119}, {"order": "spins opposed in all of the Cu6–Cu6 pairs at 3.91 Å, all of the Fe–Fe pairs at 3.91 Å, none of the Cu6–Fe pairs at 7.55 Å and half at 7.59 Å (0.3 to 0.6 μB on only 6/7 of the Cu)", "energy_meV_per_magnetic_atom": -117}, {"order": "parallel spins (0.2 to 0.6 μB on only 3/7 of the Cu)", "energy_meV_per_magnetic_atom": 0}]}, "structure": {"cell": {"a": 10.72, "b": 3.916, "c": 10.715, "beta": 90}, "sites": [["Sr", "1a", 0.0023, 0, -0.0007], ["Sr", "1a", 0.4496, 0, 0.4905], ["La", "1a", 0.22, 0, 0.2664], ["La", "1a", 0.2231, 0, 0.7665], ["La", "1a", 0.5002, 0, 0.9896], ["La", "1a", 0.7182, 0, 0.7111], ["La", "1a", 0.7393, 0, 0.21], ["La", "1a", 0.9497, 0, 0.4837], ["Cu", "1b", 0.1978, 0.5, 0.5199], ["Cu", "1b", 0.2536, 0.5, 0.0196], ["Cu", "1b", 0.473, 0.5, 0.2385], ["Cu", "1b", 0.6963, 0.5, 0.4617], ["Cu", "1b", 0.7542, 0.5, 0.9614], ["Cu", "1b", 0.9762, 0.5, 0.2404], ["Cu", "1b", 0.9763, 0.5, 0.7387], ["Fe", "1b", 0.474, 0.5, 0.7378], ["O", "1a", 0.1902, 0, 0.5234], ["O", "1a", 0.2598, 0, 0.022], ["O", "1a", 0.4738, 0, 0.233], ["O", "1a", 0.4745, 0, 0.7473], ["O", "1a", 0.7024, 0, 0.4605], ["O", "1a", 0.7481, 0, 0.9604], ["O", "1a", 0.9761, 0, 0.2456], ["O", "1a", 0.9749, 0, 0.7329], ["O", "1b", 0.0674, 0.5, 0.4023], ["O", "1b", 0.107, 0.5, 0.8577], ["O", "1b", 0.136, 0.5, 0.1495], ["O", "1b", 0.3126, 0.5, 0.6531], ["O", "1b", 0.3428, 0.5, 0.3577], ["O", "1b", 0.3876, 0.5, 0.9049], ["O", "1b", 0.5731, 0.5, 0.5861], ["O", "1b", 0.601, 0.5, 0.1168], ["O", "1b", 0.638, 0.5, 0.83], ["O", "1b", 0.817, 0.5, 0.335], ["O", "1b", 0.8492, 0.5, 0.6162], ["O", "1b", 0.8723, 0.5, 0.0896]], "relaxed_in": "r²SCAN+U (U = 2.5 eV on Fe)", "starting_structure": "a calculated one from the Materials Project"}, "ground_state": {"method": "r²SCAN+U", "program": "dft", "energy_above_hull_meV_per_atom": 0}, "notes_on_the_results": {"notes": ["By their coarse meshes of k-points, the list's energies can be several meV off.", "Spins are opposed in all of the Cu6–Cu6 pairs at 3.92 Å and in all of the Fe–Fe pairs at 3.92 Å. The spins form alternating (010) layers, 3.9 Å apart. The pairs that O bridges at over 140° are Cu–O–Fe at 3.77 to 3.84 Å (158 to 168°), all opposed; Cu–O–Cu at 3.80 to 4.23 Å (161 to 179°), 73% opposed; and Fe–O–Fe at 3.92 Å (174°), all opposed.", "This is the lowest state found from 56 collinear starts. The list's distances and energies, per magnetic atom, are from rougher runs with fewer k-points, on the structure relaxed from parallel spins. With the two compared states relaxed and with the full k-points, this state lies 202 meV per magnetic atom below parallel spins. The list leaves out further states, from −117 up. The atoms that count as magnetic here are 1/7 of the Cu and all of the Fe.", "The electrons with a U may settle in several states, and this is the lowest that a search found in this cell.", "The crystal comes out as a metal with its U, which suits insulators: a U favours moments, and an order of charges or orbitals that would open a gap can be missed."]}}